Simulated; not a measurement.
{"formula": "Rb2VCl5F", "space_group": "I4mm", "property": "refractive index and optical absorption", "method": {"name": "r²SCAN+U+rVV10 by independent particles, moved to HSE06's gap, without excitons, local fields, phonons or spin–orbit coupling", "program": "dft", "known_error": "We have no test on magnets, and in our tests on 54 other crystals with direct gaps over 1.2 eV, it missed the refractive index measured below the gap by 3% on average."}, "notes": ["In a magnet one shift for all transitions is crude, and those within an ion's own shell, which colour many such crystals, are missing.", "The onsets share the error of HSE06's gap. In our tests on 44 magnetic insulators of 3d metals, HSE06 missed the measured gap, mostly an edge of absorption, by 0.7 eV on average, and was usually too wide.", "The remaining notes are on the crystal's structure and ground state.", "In our tests on five chlorides and bromides, the gap in r²SCAN with a U was up to 1.5 eV too narrow. We have tested no fluoride, whose gap may be several eV too narrow.", "r²SCAN+U+rVV10 can choose the wrong magnetic order, or give one to a crystal that really has none.", "A U can give moments to a compound with one d electron that really has none, as it does the metal SrVO₃, and VO₂, whose ions really pair."], "caution": "Some of these results are doubtful; see the notes after them.", "values": {"refractive_index_at_long_wavelengths": 1.81, "electronic_permittivity": 3.27, "refractive_index_at_589_nm": 1.88, "refractive_index_at_589_nm_by_polarisation": {"across c": 1.86, "along c": 1.91}, "birefringence_at_long_wavelengths": 0.018, "birefringence_at_589_nm": 0.043, "abbe_number": null, "onset_of_direct_absorption_at_1_per_μm_eV": 2.99, "onset_above_band_gap_eV": 0.26, "onset_of_direct_absorption_at_10_per_μm_eV": 3.33, "direct_absorption_at_589_nm_per_μm": 0, "efficiency_of_an_ideal_solar_cell_0.5_μm_thick_by_direct_absorption_percent": 4.4}, "structure": {"cell": {"a": 7.061, "c": 9.207}, "sites": [["Rb", "4b", 0, 0.5, 0], ["V", "2a", 0, 0, 0.2513], ["Cl", "2a", 0, 0, 0.0041], ["Cl", "8c", 0.2351, 0.2351, 0.2502], ["F", "2a", 0, 0, 0.4436]], "relaxed_in": "r²SCAN+U+rVV10 (U = 1 eV on V)", "starting_structure": "a calculated one from the Alexandria database"}, "ground_state": {"method": "r²SCAN+U+rVV10", "program": "dft", "energy_above_hull_meV_per_atom": 4, "magnetic_order": "antiferromagnetic"}, "notes_on_the_results": {"notes": ["Every transition is moved up by 1.32 eV, which makes the least direct gap 2.73 eV, as in HSE06. That is also its band gap.", "The transition across r²SCAN+U+rVV10's least direct gap is forbidden or nearly so: its Kane energy 2|p|²/m is under 0.01 eV. No transition at that point up to 3.0 eV higher has a mean Kane energy of 1 eV.", "Some polarisation reaches 1 per μm at 2.97 eV, and at 3.23 eV all of them do, a spread of 0.26 eV. By axis, it is first reached at 3.20 eV across c and 2.97 eV along c.", "Up to 10 eV, the mean ε₂, smoothed by 0.1 eV, has 7 peaks, of which the lowest in energy and the most prominent are 1.2 at 3.4 eV, 1.7 at 4.0 eV, 2.8 at 5.4 eV and 2.6 at 7.2 eV.", "The mean index rises by 0.0710 from 656 to 486 nm, for an Abbe number of 12.4, which doesn't count, since the crystal absorbs at or near those wavelengths.", "Sunlight (AM1.5G) offers 3.7 mA/cm² above the band gap of 2.73 eV, of which a film 500 nm thick on a mirror, with no reflection at its front, absorbs 2.0. With only the radiative loss of a perfect absorber with that gap, a film's efficiency would be 4.4%.", "The order of its spins splits polarisations that the given structure makes alike, so the spread of the onsets is unsure, and the birefringence may owe something to that order."]}, "run_times": {"this_property": ["HSE06 single point with band energies (18 atoms, 3×3×3 k-mesh, bands at 6 k-points, spin-polarised): 69 s on 16 vCPUs (Intel Xeon).", "r²SCAN+U+rVV10 single point with independent-particle optics (18 atoms, 96 k-points, 24-point k-mesh for the optics, 167 bands, k·p interpolation between the k-points, spin-polarised): 82 s on 16 vCPUs (Intel Xeon).", "r²SCAN+U+rVV10 single point with independent-particle optics (18 atoms, 96 k-points, 1 k-point for the optics, 38 empty bands, spin-polarised): 77 s on 16 vCPUs (Intel Xeon).", "Together these used 61 vCPU-minutes."]}}